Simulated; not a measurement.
{"property": "how strain changes a hop's barrier", "host": "bcc Mo", "formula": "Mo", "defect": "Pt on a site of Mo paired with a vacancy of Mo", "symbol": "Pt_Mo–v_Mo", "method": "Plane-wave PAW DFT, in a supercell of 128 sites with 4×4×4 k-points, Methfessel–Paxton smearing of 0.2 eV and the defect's own symmetry, at 0 K and without vibrations, dispersion or spin–orbit coupling. The starts are the lowest form and the highest saddle of the lowest path for long-range travel that a search with elastic bands had found in r²SCAN, without strain and with an older build. That path keeps the vacancy within 4.5 Å of the guest. PBEsol relaxed the atoms to 0.005 eV/Å without strain, and to 0.01 at each strain of the series. The saddle, to twice those forces, came from a minimum-mode search on 2×2×2 k-points that tested its curvature and order once but not its ends, and was mostly followed by relaxations across that mode and our own Newton steps along it. r²SCAN and RPBE each moved the atoms again, without strain. Each method has its own lattice and elastic constants, and its cutoff's middle is 390 eV in PBEsol, 570 eV in r²SCAN and 390 eV in RPBE. Each relaxed cell was searched for lower electronic states of that symmetry. A strained one starts from the unstrained structure and magnetic order, so another form may come lower under strain. Dipoles come from the stress less the perfect supercell's, averaged over the defect's own symmetry.", "known_error": "This kind missed its check against measurements. The main methods missed five measured migration volumes, all small and four of them in metals, by 93% of their mean size on average, and one in its sign. PBEsol came within 15% on average of ten activation volumes of diffusion in Cu, Ag, Au and Al, but those are mostly the vacancy's formation. Five interstitials' anisotropies at rest in bcc metals came within 4% on average, though four were measured only as one range. No compound or saddle's anisotropy was checked. The k-mesh suits the barrier and the migration volume, in which its error mostly cancels, but is coarse for each state's own relaxation volume and dipole. ", "definitions": "Strain and stress are positive in tension. The conventional cell's a lies along x and its b in the plane of x and y, and tensors are listed as xx, yy, zz, yz, xz and xy. The elastic dipole is minus the formation energy's slope in the strain, with the atoms' chemical potentials fixed. The relaxation volume is that energy's slope in the pressure, where 1 Å³ is 6.24 meV/GPa. It's the crystal's change of volume at a fixed number of sites. An atom's listed neighbours are only its nearest, and may leave out bonds that are over about a tenth longer. So these volumes and the series leave out the new site that a vacancy's atom may take elsewhere, which its formation volume and enthalpy would include. The barrier is the saddle's energy over the lowest form's, which needn't lie beside it, and leaves out the defect's formation. The migration dipole is the saddle's less the mean over the lowest form's orientations, and a positive migration volume means that pressure raises the barrier. Under biaxial strain the crystal is a film on the named plane with a free face, and under uniaxial stress a bar along the named direction with free sides, both by linear elasticity. Slopes are for the printed orientation under each equivalent plane or direction. The series takes at each sign the one that lowers the energy most, as if the defect could turn, and does so for the form and the saddle separately, so it gives the easiest copy of this hop, which needn't be enough for long-range travel. The barrier's slopes hold only while a strain splits the lowest form's orientations by less than kT.", "notes": ["Another path's top lay within 0.15 eV of this saddle, and could come lower under strain."], "host_crystal": {"space_group": "Im-3m", "a_b_c_Å": {"PBEsol": [3.13, 3.13, 3.13], "r²SCAN": [3.151, 3.151, 3.151], "RPBE": [3.175, 3.175, 3.175]}, "volume_per_atom_Å3": {"PBEsol": 15.33, "r²SCAN": 15.64, "RPBE": 16.0}, "bulk_modulus_GPa": {"PBEsol": 280, "r²SCAN": 272, "RPBE": 249}, "elastic_constants_in_PBEsol_GPa": {"C11": 498, "C12": 171, "C44": 106}}, "lowest_form": {"structure_in_PBEsol": {"point_group_within_0.04_Å": "3m", "in_words": "One Pt has 10 Mo at 2.71 to 2.97 Å, and lies 0.16 Å from a site of Mo, which in the perfect crystal has 8 neighbours at a mean 2.71 Å. A site of Mo, which in the perfect crystal has 8 neighbours at a mean 2.71 Å, is empty, with 1 Pt at 2.55 Å and 7 Mo at 2.64 to 2.70 Å from its middle.", "nearest_atoms_Å": ["Pt -0.74 -0.74 0.74", "Mo 2.23 -0.80 0.80", "Mo -0.80 2.23 0.80", "Mo -0.80 -0.80 -2.23", "Mo 2.28 2.28 -2.28", "Mo 2.29 -0.83 -2.29", "Mo 2.29 2.29 0.83", "Mo -0.83 2.29 -2.29", "Mo -2.41 0.77 -0.77", "Mo 0.77 0.77 2.41", "Mo 0.77 -2.41 -0.77", "Mo -2.40 -2.40 -0.76", "Mo 0.76 -2.40 2.40", "Mo -2.40 0.76 2.40", "Mo -2.39 -2.39 2.39"]}, "Bader_charges_and_volumes_in_PBEsol": "Pt -1.16 e and 20.2 Å³", "elastic_dipole_eV": {"PBEsol": [-12.1, -12.1, -12.1, 1.1, 1.1, -1.1], "r²SCAN": [-11.4, -11.4, -11.4, 0.9, 0.9, -0.9], "RPBE": [-10.1, -10.1, -10.1, 0.9, 0.9, -0.9]}, "relaxation_volume_Å3": {"PBEsol": -6.9, "r²SCAN": -6.7, "RPBE": -6.5}}, "saddle": {"structure_in_PBEsol": {"point_group_within_0.04_Å": "m", "in_words": "One Pt has 8 Mo at 2.65 to 2.82 Å, and lies on a site of Mo, which in the perfect crystal has 8 neighbours at a mean 2.71 Å. A site of Mo, which in the perfect crystal has 8 neighbours at a mean 2.71 Å, is empty, with 1 Mo at 1.56 Å and 7 Mo at 2.60 to 2.77 Å from its middle. The host's other largest moves are Mo by 1.16 Å.", "nearest_atoms_Å": ["Pt 0.01 -1.63 -0.01", "Mo 0.88 0.72 -0.88", "Mo -1.52 0.14 1.52", "Mo -1.53 3.16 -1.52", "Mo 1.52 3.16 1.53", "Mo 1.60 -3.09 -1.60", "Mo -1.61 -3.09 -1.59", "Mo 1.59 -3.09 1.61", "Mo -1.61 -3.09 1.61", "Mo -1.60 0.09 -1.56", "Mo 1.56 0.09 1.60", "Mo -1.58 3.20 1.58", "Mo 1.57 3.25 -1.57"]}, "Bader_charges_and_volumes_in_PBEsol": "Pt -1.28 e and 18.9 Å³", "elastic_dipole_eV": {"PBEsol": [-13.5, -7.7, -13.5, -1.1, 2.2, 1.1], "r²SCAN": [-12.6, -6.7, -12.6, -0.9, 1.9, 0.9], "RPBE": [-11.1, -5.7, -11.1, -1.0, 1.9, 1.0]}, "relaxation_volume_Å3": {"PBEsol": -6.6, "r²SCAN": -6.3, "RPBE": -6.0}}, "hop": {"largest_moves_between_its_ends": "Mo by (1.6, -1.5, -1.6) Å", "barrier_eV": {"PBEsol": 1.34, "r²SCAN": 1.49, "RPBE": 1.31}, "migration_dipole_eV": {"PBEsol": [-1.5, 4.4, -1.5, -1.1, 2.2, 1.1], "r²SCAN": [-1.1, 4.7, -1.1, -0.9, 1.9, 0.9], "RPBE": [-1.0, 4.4, -1.0, -1.0, 1.9, 1.0]}, "migration_volume_Å3": {"PBEsol": 0.3, "r²SCAN": 0.5, "RPBE": 0.5}, "slopes_of_the_barrier": {"meV_per_%_of_biaxial_strain": {"(1 1 0), (0 1 -1)": {"PBEsol": 35, "r²SCAN": 26, "RPBE": 26}, "(1 -1 0), (0 1 1)": {"PBEsol": -8, "r²SCAN": -8, "RPBE": -11}, "(1 0 -1)": {"PBEsol": -84, "r²SCAN": -81, "RPBE": -79}, "(1 0 1)": {"PBEsol": -1, "r²SCAN": -10, "RPBE": -8}}, "meV_per_%_of_strain_under_uniaxial_stress": {"[1 0 0], [0 0 1]": {"PBEsol": 22, "r²SCAN": 20, "RPBE": 18}, "[0 1 0]": {"PBEsol": -52, "r²SCAN": -53, "RPBE": -49}}}, "classical_rates_with_an_assumed_prefactor_of_1e13_per_s": {"at_400_°C": {"log10_of_hops_per_s": {"PBEsol": 3.0, "r²SCAN": 1.8, "RPBE": 3.2}, "factor_at_1_GPa_of_pressure": {"PBEsol": 0.97, "r²SCAN": 0.95, "RPBE": 0.94}, "range_of_the_methods_in_decades": 1.4}}}, "agreement_of_the_methods": "Each of the defect's volumes and slopes has 3 methods. Of the 9 that aren't close to zero, they agree on every sign, and their range is a median 18% of the largest size.", "series_in_PBEsol": {"hydrostatic_pressure": {"volume_change_%": [-1.5, 0.0, 1.5], "pressure_GPa": [4.34, 0.0, -4.06], "lowest_form": {"mean_distance_from_Pt_to_its_10_nearest_Mo_Å": [2.81, 2.826, 2.842], "mean_distance_from_an_empty_site_of_Mo_to_its_neighbours_Å": [2.637, 2.655, 2.674]}, "saddle": {"mean_distance_from_Pt_to_its_8_nearest_Mo_Å": [2.72, 2.734, 2.749], "mean_distance_from_an_empty_site_of_Mo_to_its_neighbours_Å": [2.531, 2.547, 2.563]}, "barrier_eV": [1.347, 1.341, 1.333]}, "biaxial_strain_on_(1 1 0)_unless_another_is_named": {"strain_%": [-2.0, -1.0, 0.0, 1.0, 2.0], "stress_GPa": [-10.17, -4.84, 0.0, 4.36, 8.28], "volume_change_per_unit_strain": 1.09, "lowest_form": {"plane": ["(1 -1 0)", "(1 -1 0)", null, "(1 1 0)", "(1 1 0)"], "mean_distance_from_Pt_to_its_10_nearest_Mo_Å": [2.804, 2.815, 2.826, 2.838, 2.849], "mean_distance_from_an_empty_site_of_Mo_to_its_neighbours_Å": [2.626, 2.641, 2.655, 2.667, 2.676]}, "saddle": {"plane": ["(1 1 0)", "(1 1 0)", null, "(1 0 -1)", "(1 0 -1)"], "mean_distance_from_Pt_to_its_8_nearest_Mo_Å": [2.717, 2.725, 2.734, 2.749, 2.765], "mean_distance_from_an_empty_site_of_Mo_to_its_neighbours_Å": [2.516, 2.531, 2.547, 2.552, 2.553]}, "barrier_eV": [1.295, 1.322, 1.341, 1.275, 1.209]}, "uniaxial_stress_along_[1 0 0]_unless_another_is_named": {"strain_%": [-1.0, 0.0, 1.0], "stress_GPa": [-4.2, 0.0, 4.0], "volume_change_per_unit_strain": 0.49, "lowest_form": {"mean_distance_from_Pt_to_its_10_nearest_Mo_Å": [2.82, 2.826, 2.831], "mean_distance_from_an_empty_site_of_Mo_to_its_neighbours_Å": [2.649, 2.655, 2.661]}, "saddle": {"direction": ["[1 0 0]", null, "[0 1 0]"], "mean_distance_from_Pt_to_its_8_nearest_Mo_Å": [2.731, 2.734, 2.741], "mean_distance_from_an_empty_site_of_Mo_to_its_neighbours_Å": [2.541, 2.547, 2.552]}, "barrier_eV": [1.311, 1.341, 1.286]}}, "run_times": ["PBEsol relaxation and search for lower states of the perfect supercell, in the DFT code (128 atoms): 115 s on 32 vCPUs (AMD EPYC).", "PBEsol relaxation and search for lower states, in the DFT code (127 atoms): 798 s on 32 vCPUs (Intel Xeon).", "PBEsol relaxations and searches for lower states under strain of the perfect supercell, in the DFT code, 6 runs (128 atoms): 146 to 1,206 s each on 32 vCPUs (AMD EPYC).", "PBEsol relaxations and searches for lower states under strain, in the DFT code, 3 runs (127 atoms): 1,336 to 4,668 s each on 32 vCPUs (AMD EPYC, Intel Xeon).", "PBEsol saddle search, in the DFT code (127 atoms): 1,335 s on 32 vCPUs (Intel Xeon).", "PBEsol saddle search and search for lower states, in the DFT code (127 atoms): 5,181 s on 32 vCPUs (AMD EPYC).", "PBEsol saddle searches and searches for lower states under strain, in the DFT code, 3 runs (127 atoms): 2,050 to 3,182 s each on 32 vCPUs (AMD EPYC, Intel Xeon).", "PBEsol saddle searches and searches for lower states under strain, in the DFT code, in which at least one calculation stopped for want of memory, 2 runs (127 atoms): 606 to 823 s each on 32 vCPUs (AMD EPYC, Intel Xeon).", "r²SCAN relaxation and search for lower states of the perfect supercell, in the DFT code (128 atoms): 108 s on 32 vCPUs (AMD EPYC).", "r²SCAN relaxation and search for lower states, in the DFT code (127 atoms): 1,021 s on 32 vCPUs (Intel Xeon).", "r²SCAN saddle search and search for lower states, in the DFT code, in which at least one calculation stopped for want of memory (127 atoms): 1,160 s on 32 vCPUs (Intel Xeon).", "r²SCAN saddle search and search for lower states, in the DFT code (127 atoms): 1,541 s on 32 vCPUs (AMD EPYC).", "RPBE relaxation and search for lower states of the perfect supercell, in the DFT code (128 atoms): 49 s on 32 vCPUs (AMD EPYC).", "RPBE relaxation and search for lower states, in the DFT code (127 atoms): 335 s on 32 vCPUs (AMD EPYC).", "RPBE saddle search and search for lower states, in the DFT code (127 atoms): 1,064 s on 32 vCPUs (Intel Xeon)."]}